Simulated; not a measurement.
{"formula": "MnHfSe4", "space_group": "P2/m", "property": "Bader charges", "method": {"name": "r²SCAN+rVV10, with Bader's analysis of the density", "program": "our DFT code", "known_error": "In our tests on over 100 crystals, our DFT code's and VASP's mean charges of an element differed by 0.01 e in the median, and by about 0.3 e at most, in perchlorates, where our DFT code's match a calculation with all the electrons."}, "notes": ["Sites are numbered by element in the order of the structure's list, and are given only where an element's atoms differ by 0.05 e or more.", "A Bader charge is not an oxidation state: in a salt it's usually smaller, and in an alloy it also counts how the atoms share the space.", "Our own script averages the atoms' charges, and gives any maximum of the density on a bond between two like atoms of a non-metal or metalloid to those atoms.", "Electrons between the atoms, as in an electride, count as an atom's unless the density has a maximum there.", "The values leave out spin–orbit coupling.", "The remaining notes are on the crystal's structure and ground state.", "r²SCAN+rVV10 can give a metal moments that are too large, or that the real one lacks, and can choose the wrong order."], "caution": "The crystal's structure or ground state is in some doubt; see the notes after the results.", "values": {"mean_charges_e": {"Mn": 1.16, "Hf": 2.07, "Se": -0.81}, "charges_of_unlike_sites_e": {"Se1": -0.88, "Se2": -0.73}, "mean_basin_volumes_Å3": {"Mn": 10.5, "Hf": 12.9, "Se": 29.0}}, "structure": {"cell": {"a": 6.256, "b": 3.669, "c": 6.072, "beta": 90.54}, "sites": [["Mn", "1a", 0, 0, 0], ["Hf", "1e", 0.5, 0.5, 0], ["Se", "2m", 0.3185, 0, 0.7443], ["Se", "2n", 0.1489, 0.5, 0.2397]], "relaxed_in": "r²SCAN+rVV10", "starting_structure": "a calculated one from the Alexandria database"}, "ground_state": {"method": "r²SCAN+rVV10", "program": "our DFT code", "energy_above_hull_meV_per_atom": 55, "magnetic_order": "antiferromagnetic", "kind_of_order_is_decided_in_this_method": false}, "notes_on_the_results": {"notes": ["The remaining notes are on the crystal's structure and ground state.", "The magnetic order is undecided, since the lowest states are too close to rank with confidence.", "The ground state's bands, in r²SCAN+rVV10, touch or overlap only slightly, and that functional can close a real gap.", "Spin–orbit coupling takes the ground state's density of states at the Fermi level from 0.04 to 0.16 per eV per atom."]}, "run_times": {"this_property": ["Our DFT code, r²SCAN+rVV10 single point with Bader charges (12 atoms, 324 k-points, spin-polarised): 49 s on 16 vCPUs (AMD EPYC)."]}}